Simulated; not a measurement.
{"title": "The resistivity that dilute N adds to PdAl", "method": "Plane-wave PAW DFT in our DFT code, at 570 eV with a Fermi–Dirac smearing of 0.1 eV. In a small cell of 64 sites, r²SCAN relaxed each defect from one or more shaken starts with no symmetry, and the lowest end was searched for lower electronic and magnetic states in each functional but LAK, which is run without spin, and only where r²SCAN finds no moment. A moment that gains under 0.01 eV is dropped. That form, and up to two within 0.2 eV of it, were then relaxed with their symmetry held in a large cell of 216 sites at the crystal's own lattice, which chose between them. The resistivity is that of a lone defect in the infinite metal, to all orders in the large cell's self-consistent potential (on 3×3×3 k-points), and is averaged over its equivalent sites and orientations. One at.% is one defect for each 100 of the crystal's atoms. PBEsol, RPBE and LAK take the same structure, scaled to their own volume of the crystal. It's the cold, dilute limit, with no phonons, clusters or Kondo effect, and with no spin–orbit coupling unless that is named.", "our tests": "In our r²SCAN tests on about ten symmetric defects in six good metals, a denser mesh or a smearing of 0.04 eV changed the resistivity by at most 2%, and a cell of half the size by at most 4% (or 5% for one very weak scatterer). On 28 impurities' places, about twice as many fresh starts of the same kinds found nothing lower by more than about 0.01 eV, but other kinds of start often did. The functionals' spread is no bound on the error. Every guest between the sites also had a separate search, which began with it in a host atom's place. That found a lower form for about one in twelve, all in compounds, and their records give that form or tell of it. About half of all the guests between the sites also had a wider search in VASP, which led to a form lower than ours for about 4% of them, so some of the rest probably have one too. Where H, B, C, N, O, F, P, S, Cl or Ar stands for a host atom, it was also searched from farther off that site. That found a lower form or pair at about one site in five, as their records say. Other guests had that search only in a few roomy hosts. About 600 of the searched sites also had a wider search in VASP, which led to a still lower form or pair at about 4% of them, so some of the rest probably have one too.", "lab check": "This method passed its lab check on elemental metals. The main method differed from the measured residual resistivities of 67 solutes and vacancies, in 12 elemental metals, by 30% on average, where our limit for passing is 35%. The 6 vacancies were off by a factor of 1.6 on average (5 too high), and the 12 solutes in cobalt by a factor of 1.6 on average (11 too low). The worst was a magnetic solute, too low by a factor of 4.9 in r²SCAN, but within a quarter in three other functionals. The main method differed from 6 less certain values, among them Ru's only two, by a factor of 2.3 on average. We found no measurement for Rh, Ir or a compound.", "host": {"formula": "PdAl", "structure": "B20", "space group": "P2_13 (198)", "a, b and c in r²SCAN, Å": [4.866, 4.866, 4.866]}, "defects": [{"defect": "N between the sites", "the added resistivity in the dilute limit, in µΩ·cm per at.%, as a mean over directions": {"r²SCAN": 59.4, "PBEsol": 64.0, "RPBE": 54.4, "LAK": 53.2}, "the methods' range, as % of their mean": 19, "that resistivity from the small cell, in r²SCAN": {"relaxed": 62.3}, "the relaxed defect, in r²SCAN": {"nearest atoms' distances from it, Å (and those of their sites in the perfect crystal)": ["3 Al at 1.87 (1.76)"], "largest move of a host atom, Å": 0.13, "swelling of the crystal at a fixed number of sites, Å³, from the stress": 8.9, "Bader charge, e": -2.03, "host atoms' median Bader charges, e": {"Al": 1.9, "Pd": -1.91}}, "search": {"starts": 7, "of which ended in this form": 7}}, {"defect": "N bound to a vacancy on the Al site", "the added resistivity in the dilute limit, in µΩ·cm per at.%, as a mean over directions": {"r²SCAN": 54.8, "PBEsol": 56.7, "RPBE": 51.3, "LAK": 51.5}, "the methods' range, as % of their mean": 10, "that resistivity from the small cell, in r²SCAN": {"relaxed": 53.7, "with the host's atoms left on their sites": 56.1}, "the relaxed defect, in r²SCAN": {"nearest atoms' distances from it, Å (and those of their sites in the perfect crystal)": ["1 Al at 1.89 (1.82)", "1 Al at 1.90 (1.86)", "1 Pd at 2.21 (2.23)", "1 Pd at 2.29 (2.27)"], "largest move of a host atom, Å": 0.12, "distance from the site's middle, Å": 1.72, "swelling of the crystal at a fixed number of sites, Å³, from the stress": 0.4, "Bader charge, e": -1.65, "host atoms' median Bader charges, e": {"Al": 1.9, "Pd": -1.9}}, "search": {"starts": 7, "of which ended in this form": 5, "next lowest ends, in r²SCAN": [{"eV higher, in the small cell": 1.13, "nearest atoms": {"Al": 2, "Pd": 1}, "shortest distance, Å": 1.87}, {"eV higher, in the small cell": 1.18, "nearest atoms": {"Al": 2, "Pd": 1}, "shortest distance, Å": 1.89}]}}, {"defect": "N bound to a vacancy on the Pd site", "the added resistivity in the dilute limit, in µΩ·cm per at.%, as a mean over directions": {"r²SCAN": 63.2, "PBEsol": 66.5, "RPBE": 58.1, "LAK": 58.1}, "the methods' range, as % of their mean": 14, "that resistivity from the small cell, in r²SCAN": {"relaxed": 64.0, "with the host's atoms left on their sites": 55.4}, "the relaxed defect, in r²SCAN": {"nearest atoms' distances from it, Å (and those of their sites in the perfect crystal)": ["1 Al at 1.88 (1.65)", "1 Al at 1.92 (2.82)", "1 Al at 1.98 (2.10)", "1 Al at 2.00 (2.20)"], "largest move of a host atom, Å": 0.96, "distance from the site's middle, Å": 1.14, "swelling of the crystal at a fixed number of sites, Å³, from the stress": 0.0, "Bader charge, e": -2.35, "host atoms' median Bader charges, e": {"Al": 1.9, "Pd": -1.9}}, "search": {"starts": 7, "of which ended in this form": 2, "next lowest ends, in r²SCAN": [{"eV higher, in the small cell": 0.25, "nearest atoms": {"Al": 3, "Pd": 1}, "shortest distance, Å": 1.86}, {"eV higher, in the small cell": 0.29, "nearest atoms": {"Al": 4}, "shortest distance, Å": 1.87}, {"eV higher, in the small cell": 0.38, "nearest atoms": {"Al": 4, "Pd": 1}, "shortest distance, Å": 1.88}]}, "doubts": ["Some of these results are doubtful; see the notes after them."], "notes_on_the_results": {"doubts": ["A host atom has moved 0.96 Å from its site, so the name says only how the defect began, and the method is less reliable for it."]}}], "where it sits": {"about": "Each place's energy over the lowest one's, in eV, with any host atom that it replaces returned to the crystal. Vibrations are left out, and this doesn't say how much dissolves. The energies depend on the host's chemical potentials, and are given at the two outer bounds, where one of its own point defects costs nothing. A compound that forms a second phase first can stop an eV or more short of either. A functional is left out if those defects lack it, or if in it they would form by themselves. A place that is lowest at both bounds is lowest at any composition, and otherwise these don't settle it.", "at the bound that is rich in Pd": {"between the sites": {"r²SCAN": 0.0, "PBEsol": 0.0, "RPBE": 0.0}, "bound to a vacancy on the Al site": {"r²SCAN": 0.54, "PBEsol": 0.59, "RPBE": 0.52}, "bound to a vacancy on the Pd site": {"r²SCAN": 1.34, "PBEsol": 1.35, "RPBE": 1.19}}, "at the bound that is rich in Al": {"between the sites": {"r²SCAN": 0.24, "PBEsol": 0.25, "RPBE": 0.26}, "bound to a vacancy on the Al site": {"r²SCAN": 2.36, "PBEsol": 2.43, "RPBE": 2.24}, "bound to a vacancy on the Pd site": {"r²SCAN": 0.0, "PBEsol": 0.0, "RPBE": 0.0}}, "halfway between those": {"between the sites": {"r²SCAN": 0.0, "PBEsol": 0.0, "RPBE": 0.0}, "bound to a vacancy on the Al site": {"r²SCAN": 1.33, "PBEsol": 1.39, "RPBE": 1.25}, "bound to a vacancy on the Pd site": {"r²SCAN": 0.55, "PBEsol": 0.55, "RPBE": 0.46}}}, "series": ["The resistivity of N between the sites in conductors for wiring", "The resistivity of foreign atoms between the sites of PdAl", "The resistivity of N in place of an atom in conductors for wiring", "The resistivity of foreign atoms on the Al site of PdAl", "The resistivity of foreign atoms on the Pd site of PdAl"], "structures, in r²SCAN": {"crystal": {"primitive vectors, Å": [[4.8657, 0.0, 0.0], [0.0, 4.8657, 0.0], [0.0, 0.0, 4.8657]], "atoms, Å": ["Al 4.1094 4.1094 4.1094", "Al 3.1892 0.7563 1.6765", "Al 1.6765 3.1892 0.7563", "Al 0.7563 1.6765 3.1892", "Pd 0.7193 0.7193 0.7193", "Pd 1.7136 4.1464 3.1522", "Pd 3.1522 1.7136 4.1464", "Pd 4.1464 3.1522 1.7136"], "supercell, in primitive vectors": [[3, 0, 0], [0, 3, 0], [0, 0, 3]]}, "N between the sites": {"place in the crystal, Å": [-0.405, 0.405, 2.838], "nearest atoms, from there": ["N 0 0 0", "Al 1.223 1.363 0.396", "Al -1.363 0.396 -1.223", "Al -0.396 -1.223 1.363", "Pd -1.384 1.384 1.384", "Pd 1.161 0.333 -2.201", "Pd 2.201 -1.161 0.333", "Pd -0.333 -2.201 -1.161", "Pd 1.153 0.325 2.826", "Pd -0.325 2.826 -1.153", "Pd -2.826 -1.153 0.325", "Al 2.098 -2.098 -2.098", "Al 3.617 0.357 -1.17", "Al 1.17 -3.617 0.357", "Al -0.357 -1.17 -3.617", "Al -0.364 3.73 1.281", "Al -3.73 1.281 0.364", "Al -1.281 0.364 3.73", "Pd 3.562 1.299 1.315", "Pd -1.299 1.315 -3.562", "Pd -1.315 -3.562 1.299", "Al 2.09 2.812 -2.094", "Al 2.094 -2.09 2.812", "Al -2.812 -2.094 -2.09", "Pd 2.105 3.75 0.308", "Pd -3.75 0.308 -2.105", "Pd -0.308 -2.105 3.75"]}, "N bound to a vacancy on the Al site": {"place in the crystal, Å": [4.109, 4.109, 4.109], "nearest atoms, from there": ["N 0.971 -1.355 0.443", "Pd -0.948 -2.374 0.067", "Pd 1.467 1.516 1.48", "Pd -2.41 0.042 -0.93", "Pd 0.028 -0.931 -2.44", "Pd 0.004 -0.956 2.479", "Pd -0.942 2.484 0.053", "Pd 2.527 0.11 -1", "Al -0.909 1.499 -2.389", "Al 1.489 2.429 -0.908", "Al -0.927 1.521 2.411", "Al 2.479 -0.85 1.478", "Al -2.455 -0.895 1.498", "Al 1.606 -2.403 -0.994", "Pd -3.387 1.483 1.476", "Pd 1.467 1.49 -3.39", "Pd 1.482 -3.436 1.503", "Al -3.334 -2.414 -0.921", "Al -2.434 -0.907 -3.333", "Al -3.332 2.434 -0.919", "Al -0.923 -3.333 -2.438", "Al 2.437 -0.897 -3.366", "Al -0.947 -3.381 2.464", "Pd -2.396 0.04 3.905", "Pd 0.032 3.915 -2.396", "Pd 2.458 0.023 3.885"]}, "N bound to a vacancy on the Pd site": {"place in the crystal, Å": [0.719, 0.719, 0.719], "nearest atoms, from there": ["N 0.355 0.64 0.877", "Al -1.456 0.023 0.747", "Al 2.279 0.1 0.929", "Al -1.441 -1.482 -1.495", "Al 0.019 0.884 -2.397", "Al 0.921 2.381 0.119", "Al 0.9 -2.43 0.005", "Al 0.099 1.142 2.671", "Pd -2.41 0.967 -1.426", "Pd 0.99 -1.46 -2.429", "Pd -1.441 -2.47 0.978", "Pd 0.971 -1.492 2.473", "Pd 2.458 1.008 -1.493", "Pd -1.523 2.579 1.009", "Al 3.356 -1.462 -1.473", "Al -1.488 3.369 -1.471", "Al -1.477 -1.482 3.379", "Pd 3.347 -2.387 0.985", "Pd -2.394 0.972 3.345", "Pd 0.971 3.357 -2.386", "Pd 3.397 2.425 1.003", "Pd 2.481 1.006 3.48", "Pd 1.019 3.5 2.496", "Al -3.9 -2.377 0.019", "Al -2.401 0.02 -3.916", "Al 0.025 -3.93 -2.404", "Al -3.909 2.437 0.032"]}}, "run_times": ["r²SCAN relaxation of the perfect crystal in our DFT code (8 atoms): 21 s on 8 vCPUs (Intel Xeon).", "r²SCAN relaxations from several starts, without symmetry, in our DFT code, 3 runs (64 to 65 atoms): 811 to 1,667 s each on 16 vCPUs (AMD EPYC, Intel Xeon 6975P-C).", "r²SCAN search for lower electronic states in our DFT code, 3 runs (64 to 65 atoms): 291 to 612 s each on 16 vCPUs (AMD EPYC, Intel Xeon 6975P-C).", "PBEsol stresses of the perfect crystal, for its volume, in our DFT code (8 atoms): 52 s on 8 vCPUs (Intel Xeon).", "PBEsol search for lower electronic states in our DFT code, 3 runs (64 to 65 atoms): 180 to 538 s each on 16 vCPUs (Intel Xeon, Intel Xeon Platinum 8488C).", "RPBE stresses of the perfect crystal, for its volume, in our DFT code (8 atoms): 52 s on 8 vCPUs (Intel Xeon).", "RPBE search for lower electronic states in our DFT code, 3 runs (64 to 65 atoms): 157 to 450 s each on 16 vCPUs (Intel Xeon, Intel Xeon 6975P-C).", "r²SCAN relaxation in our DFT code (217 atoms): 497 s on 16 vCPUs (Intel Xeon 6975P-C).", "r²SCAN residual resistivity in our DFT code, 8 runs (64 to 217 atoms): 130 to 1,099 s each on 16 vCPUs (AMD EPYC, AMD EPYC 9755, Intel Xeon, Intel Xeon 6975P-C).", "PBEsol residual resistivity in our DFT code (217 atoms): 412 s on 16 vCPUs (Intel Xeon).", "RPBE residual resistivity in our DFT code, 2 runs (216 to 217 atoms): 360 to 963 s each on 16 vCPUs (Intel Xeon, Intel Xeon 6975P-C).", "LAK stresses of the perfect crystal, for its volume, in our DFT code (8 atoms): 51 s on 8 vCPUs (AMD EPYC).", "LAK residual resistivity in our DFT code (217 atoms): 744 s on 16 vCPUs (AMD EPYC).", "r²SCAN single point on the perfect supercell in our DFT code, 2 runs (64 to 216 atoms): 18 to 68 s each on 16 vCPUs (AMD EPYC).", "PBEsol single point on the perfect supercell in our DFT code (216 atoms): 41 s on 16 vCPUs (AMD EPYC).", "RPBE single point on the perfect supercell in our DFT code (216 atoms): 61 s on 16 vCPUs (AMD EPYC).", "r²SCAN stresses of the perfect crystal, for its volume, in our DFT code (8 atoms): 43 s on 8 vCPUs (AMD EPYC).", "r²SCAN relaxation in our DFT code, in which at least one calculation stopped for want of memory, 2 runs: 546 to 652 s each on 16 vCPUs (AMD EPYC 9755, Intel Xeon).", "r²SCAN relaxation in our DFT code, 2 runs (216 atoms): 31 to 38 s each on one H100.", "PBEsol residual resistivity in our DFT code, in which at least one calculation stopped for want of memory, 2 runs: 650 to 710 s each on 16 vCPUs (Intel Xeon 6975P-C, Intel Xeon Platinum 8488C).", "PBEsol residual resistivity in our DFT code, 2 runs (216 atoms): 361 to 1,063 s each on 32 vCPUs (Intel Xeon).", "LAK residual resistivity in our DFT code, in which at least one calculation stopped for want of memory, 2 runs: 381 to 572 s each on 16 vCPUs (AMD EPYC, Intel Xeon 6975P-C).", "LAK residual resistivity in our DFT code (216 atoms): 36 s on one H100.", "RPBE residual resistivity in our DFT code, in which at least one calculation stopped for want of memory: 817 s on 16 vCPUs (AMD EPYC 9755).", "RPBE residual resistivity in our DFT code (216 atoms): 295 s on 32 vCPUs (AMD EPYC).", "LAK residual resistivity in our DFT code (216 atoms): 392 s on 32 vCPUs (AMD EPYC)."]}